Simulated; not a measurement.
{"formula": "W", "space_group": "Im-3m", "property": "the elastic constants, and the bulk, shear and Young's moduli", "method": {"name": "small strains, starting from the crystal as relaxed in AM05", "program": "VASP 6.6.1", "run_in": "AM05", "as_run": ["VASP strained the relaxed crystal, in AM05."], "in_general": "The cell is strained slightly along each independent direction, its atoms are relaxed, and the elastic constants are read from the stresses, in the ground state's own method and magnetic order. The moduli are Hill's means for a dense polycrystal at 0 K. They say how a perfect crystal gives at first, and nothing of when it yields or breaks. Our DFT code, VASP or ABINIT gives the forces and stresses, and our own scripts fit the constants to them. Outside our DFT code they also relax the atoms, and they correct VASP's stress for its cutoff."}, "notes": ["VASP strained the relaxed crystal, in AM05."], "structure": {"cell": {"a": 3.147}, "sites": [["W", "2a", 0, 0, 0]], "relaxed_in": "AM05", "starting_structure": "a measured one from the Crystallography Open Database"}, "values": {"bulk_modulus_in_GPa": 330, "shear_modulus_in_GPa": 161, "Young's_modulus_in_GPa": 416}, "notes_on_the_results": {"notes": ["Elastic constants in GPa (atoms relaxed under strains of about 2%): C₁₁ = 560, C₁₂ = 215, C₄₄ = 154.", "A polycrystal, by Hill's mean: bulk modulus 330 GPa, shear modulus 161 GPa, Young's modulus 416 GPa, Poisson's ratio 0.29."]}, "run_times": {"this_calculation": ["The learned potential PET-OMat, finite-difference Hessian to precondition DFT's relaxation, 2 runs (1 atom): 1 s each on 4 vCPUs (AMD EPYC).", "VASP, AM05 relaxation in a fixed cell for the elastic constants, 2 runs (1 atom, 30×30×30 k-mesh, 1 step): 70 to 79 s each on 16 vCPUs (AMD EPYC).", "Together these used 40 vCPU-minutes."]}}